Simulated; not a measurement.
{"formula": "YMn7O12", "space_group": "Im-3", "property": "Raman spectrum", "method": {"name": "harmonic modes at Γ, from force constants by displacements in r²SCAN+U", "program": "The DFT code, with our own scripts for the modes and their symmetries", "known_error": "In our tests on 8 metals, half of 23 measured Raman lines were met within 2.1%, but three were 13 to 15% off."}, "notes": ["Only a few kinds of bond are examined in naming a mode's motion, so it may also stretch others.", "The lines' areas aren't calculated.", "Scattering by magnons is left out.", "The k-points can move a metal's low modes far: in our tests a denser mesh raised one by half in one metal, and made a large imaginary one real in another.", "The remaining notes are on the crystal's structure and ground state.", "r²SCAN+U can choose the wrong magnetic order, or give one to a crystal that really has none."], "caution": "Some of these results are doubtful; see the notes after them.", "values": {"lines_allowed_by_symmetry": 8, "strongest_line_cm-1": null, "strongest_line_percent_of_area": null, "strongest_line_efficiency_1e-9_per_cm_per_sr": null, "total_efficiency_1e-9_per_cm_per_sr": null, "lines": [{"frequency_cm-1": 81, "symmetry": "Tg", "kinetic_energy_and_motion": "O 100%; stretches Mn–O"}, {"frequency_cm-1": 166, "symmetry": "Tg", "kinetic_energy_and_motion": "O 100%; stretches Mn–O"}, {"frequency_cm-1": 241, "symmetry": "Tg", "kinetic_energy_and_motion": "O 100%"}, {"frequency_cm-1": 288, "symmetry": "Eg", "kinetic_energy_and_motion": "O 100%"}, {"frequency_cm-1": 443, "symmetry": "Ag", "kinetic_energy_and_motion": "O 100%"}, {"frequency_cm-1": 471, "symmetry": "Ag", "kinetic_energy_and_motion": "O 100%; stretches Mn–O"}, {"frequency_cm-1": 477, "symmetry": "Tg", "kinetic_energy_and_motion": "O 100%; stretches Mn–O"}, {"frequency_cm-1": 547, "symmetry": "Eg", "kinetic_energy_and_motion": "O 100%; stretches Mn–O"}], "optical_modes_by_where_symmetry_allows_them": {"Raman": "2Ag + 2Eg + 4Tg", "infrared": "11Tu", "neither Raman nor infrared": "2Au + 2Eu"}}, "structure": {"cell": {"a": 7.433}, "sites": [["Y", "2a", 0, 0, 0], ["Mn", "6b", 0, 0.5, 0.5], ["Mn", "8c", 0.25, 0.25, 0.25], ["O", "24g", 0, 0.1734, 0.3047]], "relaxed_in": "r²SCAN+U (U = 1.7 eV on Mn)", "starting_structure": "a calculated one from the Open Quantum Materials Database"}, "ground_state": {"method": "r²SCAN+U", "program": "dft", "energy_above_hull_meV_per_atom": 48, "magnetic_order": "ferromagnetic", "kind_of_order_is_decided_in_this_method": false}, "notes_on_the_results": {"notes": ["In r²SCAN+U the crystal has no gap, so any laser would be in resonance.", "Its harmonic spectrum, by frozen waves, has a mode of 65i cm⁻¹ at H, so the crystal may distort at 0 K, and all of this is for the undistorted structure. r²SCAN can invent an imaginary mode in a magnetic metal: in our test it gave a stable ferromagnet (hcp Co) a large one, in two programs.", "The remaining notes are on the crystal's structure and ground state.", "The Mn ions lie on a symmetry axis and, by a rough count from the net moment, may have their d level partly filled, and no run started from a Jahn–Teller distortion that alternates from ion to ion. So r²SCAN+U could have missed a gap that needs such a distortion, or an order of the orbitals or charges.", "The crystal comes out as a metal with its U, which suits insulators: a U favours moments, and an order of charges or orbitals that would open a gap can be missed."]}, "run_times": {"this_property": ["r²SCAN+U finite-difference Γ-point phonons with their ground state (20 atoms, 8×8×8 k-mesh, spin-polarised): 17 min on 16 vCPUs (Intel Xeon)."]}}